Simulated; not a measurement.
{"formula": "SrCaTeSe", "space_group": "R3m", "property": "point defect", "of": {"defect": "Se vacancy"}, "method": {"name": "HSE06 supercell at one k-point, with the atoms held where r²SCAN+rVV10 left them after a search in PBEsol, and corrected for its size", "program": "VASP 6.6.1, with our DFT code for the band gap and the permittivities, and pydefect 0.10.1 for the correction", "known_error": "Seven anion vacancies' levels were 0.5 eV from measured ones on average."}, "notes": ["Charges from +2 to 0 were calculated, in a supercell of 48 atoms whose images lie 11.8 Å apart. There, at one mean-value k-point, away from Γ, VASP relaxed seven defect structures with PBEsol, and then, with r²SCAN+rVV10, the best at each charge that the defect held. A relaxation stops, often at its first step in the second functional, once it is predicted to gain under 4 meV more in the first or 8 meV in the second, and that gain is counted. One that runs out of steps may have up to 50 meV left. The size correction (after Kumagai and Oba) uses a static permittivity of 10.8 to 10.9 by axis.", "The remaining notes are on the crystal's structure and ground state.", "The gap in r²SCAN+rVV10 is typically 20 to 30% too narrow, by our tests.", "With spin–orbit coupling a gap in r²SCAN+rVV10 is usually too narrow, so it needn't be nearer the real one than the gap without."], "caution": "Some of these results are doubtful; see the notes after them.", "structure": {"cell": {"a": 4.442, "c": 21.86}, "sites": [["Sr", "3a", 0, 0, 0], ["Ca", "3a", 0, 0, 0.4895], ["Te", "3a", 0, 0, 0.2401], ["Se", "3a", 0, 0, 0.7486]], "relaxed_in": "r²SCAN+rVV10", "starting_structure": "a calculated one from the Alexandria database"}, "values": {"host_band_gap_eV": 2.41, "stable_charges": [2, 1, 0], "further_charges_may_be_stable": true, "transition_levels": [{"charges": "+2/+1", "above_valence_band_eV": 0.96, "below_conduction_band_eV": 1.45}, {"charges": "+1/0", "above_valence_band_eV": 1.86, "below_conduction_band_eV": 0.55}]}, "ground_state": {"method": "r²SCAN+rVV10", "program": "our DFT code", "energy_above_hull_meV_per_atom": 42, "magnetic_order": "none"}, "notes_on_the_results": {"notes": ["VASP then ran HSE06 on three of the defect's structures and on the perfect cell, with the atoms held. Those are the states that were stable in r²SCAN or might become so, and the hybrid hasn't tested any other charge. The valence-band top is the perfect cell's highest level, moved by r²SCAN's step from its k-point to the true top, and the gap of 2.4 eV is HSE06's by our DFT code. These values leave out spin–orbit coupling, which narrows the ground state's gap by 0.24 eV.", "As the Fermi level rises through the gap, the defect's charge goes from +2 to +1, then 0. (+2/+1) lies 0.96 eV above the valence-band top and 1.45 eV below the conduction-band bottom. (+1/0) lies 1.86 eV above the valence-band top and 0.55 eV below the conduction-band bottom. No negative state was found to be stable in the gap.", "Counting from the valence-band top, the study from r²SCAN+rVV10's energies, in the same gap, has (+2/+1) at 0.83 eV; (+1/0) at 1.86 eV.", "At a charge of +2, its 3 nearest Ca (at first 3.04 Å away) move about 0.3 Å outwards, and its 3 nearest Sr (at first 3.13 Å away) move about 0.25 Å outwards. At a charge of +1, with one unpaired electron and 60% of the atoms' spin on three Sr and three Ca, its 3 nearest Ca (at first 3.04 Å away) move about 0.15 Å outwards, and its 3 nearest Sr (at first 3.13 Å away) move about 0.05 Å outwards. At a charge of 0, its 3 nearest Ca (at first 3.04 Å away) move by under 0.05 Å on average, and its 3 nearest Sr (at first 3.13 Å away) move about 0.05 Å inwards.", "No run was made at a negative charge, since the search stops where PBEsol shows no level of the defect's own for more electrons, so such a state isn't ruled out.", "HSE06 often makes so wide a gap too narrow, by a few tenths of an eV or, in the widest, by over 2 eV, so levels may lie further from one edge or both than is given, and one just inside the true gap may be missed."]}, "run_times": {"this_property": ["Our DFT code, r²SCAN single point, 2 runs (4 atoms): 6 s (108 k-points) and 10 s (338 k-points) on 4 vCPUs (AMD EPYC).", "Our DFT code, r²SCAN single point with band energies, 2 runs (4 atoms, 108 k-points): 8 s (bands at 8 k-points) and 13 s (bands at 69 k-points) on 4 vCPUs (AMD EPYC).", "Our DFT code, HSE06 single point (4 atoms, 108 k-points): 14 s on 16 vCPUs (AMD EPYC).", "Our DFT code, r²SCAN single point with band energies (4 atoms, 196 k-points, bands at 4 k-points): 7 s on 4 vCPUs (AMD EPYC).", "Our DFT code, r²SCAN DFPT Γ-point phonons, permittivity and Born charges with their ground state (4 atoms, 108 k-points, further k-points of its own for the field's response): 47 s on 4 vCPUs (AMD EPYC).", "pydefect, finite-size charge corrections, 8 runs: 2 to 3 s each on 4 vCPUs, summing to 18 s.", "Its runs, timed or not, include those on the perfect crystal, and the semilocal search for the defect's structures."]}}